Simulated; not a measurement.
{"formula": "Pd2Au2In", "space_group": "C2/m", "property": "electric field gradients and quadrupole couplings", "method": {"name": "r²SCAN", "program": "our DFT code", "known_error": "These runs use's own PAW data, which differ from the ground state's."}, "notes": ["The gradients are for atoms at rest. Vzz is the tensor's principal value of largest size. A coupling is the size of eQVzz/h, for the isotope's tabulated quadrupole moment Q (Stone, IAEA, INDC(NDS)-0833, 2021). A site's number counts its element's sites in the structure's order.", "Spin–orbit coupling is left out, which can move the gradients at and beside Au and In. In our tests it moved some heavy elements' by next to nothing, and Bi's in Bi₂Se₃ by over half."], "caution": "Some of these results are doubtful; see the notes after them.", "structure": {"cell": {"a": 9.053, "b": 4.075, "c": 9.14, "beta": 89.91}, "sites": [["Pd", "4i", 0.049, 0, 0.3492], ["Pd", "4i", 0.1487, 0, 0.0516], ["Au", "4i", 0.3515, 0, 0.4518], ["Au", "4i", 0.4477, 0, 0.1471], ["In", "4i", 0.2539, 0, 0.7574]], "relaxed_in": "r²SCAN", "starting_structure": "a calculated one from the Alexandria database"}, "values": {"sites": {"Pd1": {"Vzz_1e21_V_per_m2": -3.5, "asymmetry": 0.62, "isotope": "105Pd", "quadrupole_coupling_size_MHz": 55.8, "highest_NQR_line_MHz": 15.7}, "Pd2": {"Vzz_1e21_V_per_m2": -3.1, "asymmetry": 0.66, "isotope": "105Pd", "quadrupole_coupling_size_MHz": 49.5, "highest_NQR_line_MHz": 13.9}, "Au1": {"Vzz_1e21_V_per_m2": 6.67, "asymmetry": 0.78, "Vzz_axis": "along c", "isotope": "197Au", "quadrupole_coupling_size_MHz": 88.2, "highest_NQR_line_MHz": 48.3}, "Au2": {"Vzz_1e21_V_per_m2": 4.62, "asymmetry": 0.58, "Vzz_axis": "at 44° to its shortest bond (to In)", "isotope": "197Au", "quadrupole_coupling_size_MHz": 61.1, "highest_NQR_line_MHz": 32.2}, "In": {"Vzz_1e21_V_per_m2": 0.93, "asymmetry": 0.55, "isotope": "115In", "quadrupole_coupling_size_MHz": 17.3, "highest_NQR_line_MHz": 2.81}}}, "ground_state": {"method": "r²SCAN", "program": "our DFT code", "energy_above_hull_meV_per_atom": 60, "magnetic_order": "none"}, "notes_on_the_results": {"notes": ["By Löwdin's projections in our DFT code, Au1's d orbitals hold 9.71 electrons, and dxy + dx²−y² − (dxz + dyz)/2 − dz² is +0.02, with z along the axis of Vzz; Au2's d orbitals hold 9.70 electrons, and dxy + dx²−y² − (dxz + dyz)/2 − dz² is +0.03, with z along the axis of Vzz. These counts move charge from anions to cations, so they compare only between sites with like neighbours, and to about 0.03 electron. A positive imbalance makes Vzz more positive, but uneven p orbitals, which aren't counted, often outweigh it.", "The gradient at Pd1 and Pd2 is what is left of large parts that cancel. In our repeats of gradients over 0.3 × 10²¹ V/m² that passed our other checks, our DFT code's and VASP's sizes differed by over a quarter at 3 of 36 sites of Pd.", "The gradient at Au1 and Au2 is less sure than the known error says. Those of linear gold(I) were 11 to 38% too small, and those of square-planar gold(III) up to 1.9 mm/s off, most of all where the measured one is near zero.", "At Pd1, Pd2 and In, a coarser mesh of k-points may change the gradient by up to a quarter, or by 0.04 × 10²¹ V/m² where it is small."]}, "run_times": {"this_property": ["Our DFT code, r²SCAN single point with electric field gradients (10 atoms, 2,430 k-points): 56 s on 16 vCPUs (Intel Xeon).", "Our DFT code, r²SCAN single point with electric field gradients on a coarser k-mesh as a check (10 atoms, 1,176 k-points): 36 s on 16 vCPUs (Intel Xeon).", "Our DFT code, r²SCAN single point (10 atoms, 576 k-points): 29 s on 16 vCPUs (Intel Xeon).", "Together these used 32 vCPU-minutes."]}}